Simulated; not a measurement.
{"formula": "BaWF7", "space_group": "P2_1/m", "property": "phonon spectrum", "method": {"name": "harmonic phonons by finite displacements in r²SCAN+U", "program": "Our DFT code for the forces and phonopy 4.13 for the interpolation, with our own scripts for the force constants and sums", "known_error": "In our tests of r²SCAN, 11 of 136 crystals with a measured structure had an imaginary mode, and in 7 crystals whose lowest mode was at 20i to 73i cm⁻¹, VASP's lay within 9 cm⁻¹ of it."}, "notes": ["The force constants are from frozen waves at 8 distinct wavevectors, on a superlattice that is at least 10 Å across.", "The LO–TO splitting is from Born charges and ε∞ found by perturbation theory in our DFT code with PBEsol+U, on the crystal as relaxed in PBEsol+U, with a U of 6.2 eV on W, so the longitudinal modes and the highest frequency are less sure than the rest.", "The optical frequencies at Γ are without the shift of the longitudinal modes.", "The zone's boundary is listed only where a wave doubles the cell.", "The dispersion's lines are in the reciprocal axes of the conventional cell, and run from Γ up to the wave that doubles the primitive cell. A point with * is interpolated, which is least sure for the lowest branches, and can make a real mode imaginary. At ζ = 0 the longitudinal modes have their shift for that direction.", "A negative frequency is an imaginary one.", "Wavevectors q are in the reciprocal axes of the conventional cell.", "The values leave out spin–orbit coupling.", "The remaining notes are on the crystal's structure and ground state.", "The gap in r²SCAN+U may be too narrow, but a U on Mo or W can also open a gap in a crystal that is really a metal.", "The magnetic orders were compared without spin–orbit coupling, which is strong on W, and can change which is lowest.", "r²SCAN+U can choose the wrong magnetic order, or give one to a crystal that really has none.", "A U can give moments to a compound with one d electron that really has none, as it does the metal SrVO₃, and VO₂, whose ions really pair."], "caution": "Some of these results are doubtful; see the notes after them.", "values": {"has_imaginary_modes": true, "most_imaginary_frequency_cm-1": -85, "most_imaginary_at": "q = (1/2, 0, 1/2)", "highest_frequency_cm-1": 655, "optical_frequencies_at_gamma_cm-1": [-64, -60, 47, 56, 66, 66, 72, 75, 77, 86, 97, 103, 106, 113, 118, 122, 136, 150, 151, 193, 217, 243, 253, 266, 269, 284, 289, 304, 306, 314, 316, 318, 322, 326, 330, 386, 388, 432, 435, 437, 458, 486, 500, 508, 521, 542, 552, 563, 566, 647, 649], "highest_longitudinal_frequency_at_gamma_cm-1": 655, "frequencies_at_zone_boundary_cm-1": {"q = (1/2, 0, 1/2)": [-85, -58, 53, 57, 58, 67, 72, 73, 82, 83, 84, 87, 101, 105, 106, 109, 115, 124, 125, 127, 137, 138, 188, 216, 243, 253, 267, 269, 293, 298, 298, 307, 319, 319, 323, 324, 335, 336, 380, 384, 435, 435, 462, 477, 478, 500, 514, 522, 552, 553, 571, 588, 647, 648], "q = (1/2, 0, 0)": [-79, -64, 50, 51, 62, 63, 73, 75, 78, 80, 89, 91, 99, 102, 105, 113, 122, 126, 129, 134, 141, 147, 194, 213, 240, 249, 267, 270, 287, 293, 299, 307, 316, 318, 323, 324, 330, 335, 382, 384, 435, 446, 446, 462, 495, 496, 509, 512, 551, 555, 560, 614, 648, 652], "q = (1/2, 1/2, 0)": [-72, -72, 54, 54, 57, 57, 62, 62, 83, 83, 94, 94, 101, 101, 108, 108, 122, 122, 128, 128, 137, 137, 213, 213, 242, 242, 269, 269, 292, 292, 305, 305, 316, 316, 323, 323, 334, 334, 382, 382, 437, 437, 453, 453, 500, 500, 508, 508, 557, 557, 584, 584, 647, 647], "q = (1/2, 1/2, 1/2)": [-71, -71, 44, 44, 55, 55, 67, 67, 83, 83, 88, 88, 96, 96, 113, 113, 121, 121, 126, 126, 139, 139, 205, 205, 244, 244, 271, 271, 291, 291, 306, 306, 319, 319, 325, 325, 336, 336, 382, 382, 434, 434, 466, 466, 491, 491, 516, 516, 559, 559, 573, 573, 646, 646], "q = (0, 0, 1/2)": [-68, -60, 41, 46, 47, 54, 59, 72, 73, 85, 86, 88, 100, 101, 101, 107, 116, 116, 123, 126, 140, 152, 187, 223, 242, 257, 266, 268, 281, 296, 302, 306, 314, 318, 320, 321, 324, 336, 385, 389, 435, 437, 439, 458, 481, 489, 540, 542, 557, 560, 562, 602, 649, 649], "q = (0, 1/2, 1/2)": [-56, -56, 44, 44, 60, 60, 71, 71, 81, 81, 87, 87, 88, 88, 103, 103, 118, 118, 129, 129, 153, 153, 207, 207, 247, 247, 269, 269, 286, 286, 303, 303, 317, 317, 319, 319, 325, 325, 386, 386, 438, 438, 449, 449, 484, 484, 524, 524, 546, 546, 612, 612, 649, 649], "q = (0, 1/2, 0)": [-55, -55, 36, 36, 47, 47, 56, 56, 76, 76, 85, 85, 92, 92, 108, 108, 116, 116, 126, 126, 149, 149, 223, 223, 245, 245, 270, 270, 290, 290, 305, 305, 314, 314, 320, 320, 325, 325, 386, 386, 435, 435, 452, 452, 492, 492, 512, 512, 547, 547, 609, 609, 648, 648]}, "dispersion_cm-1": {"(ζ, 0, 0)": {"ζ = 0": [-64, -60, 0, 0, 0, 47, 56, 66, 66, 73, 75, 77, 86, 103, 106, 113, 118, 122, 135, 138, 150, 151, 193, 217, 243, 253, 266, 278, 284, 289, 304, 306, 316, 318, 322, 326, 326, 330, 388, 389, 434, 435, 437, 458, 486, 500, 521, 533, 543, 552, 566, 613, 649, 655], "ζ = 1/4*": [-71, -60, 34, 36, 46, 49, 61, 75, 76, 78, 82, 86, 87, 100, 107, 112, 117, 129, 132, 136, 146, 149, 193, 215, 241, 251, 267, 273, 288, 290, 301, 307, 318, 321, 323, 324, 325, 331, 386, 386, 434, 435, 446, 460, 487, 500, 514, 526, 551, 551, 561, 614, 648, 654], "ζ = 1/2": [-79, -64, 50, 51, 62, 63, 73, 75, 78, 80, 89, 91, 99, 102, 105, 113, 122, 126, 129, 134, 141, 147, 194, 213, 240, 249, 267, 270, 287, 293, 299, 307, 316, 318, 323, 324, 330, 335, 382, 384, 435, 446, 446, 462, 495, 496, 509, 512, 551, 555, 560, 614, 648, 652]}, "(0, ζ, 0)": {"ζ = 0": [-64, -60, 0, 0, 0, 47, 56, 66, 66, 72, 75, 86, 89, 97, 103, 107, 113, 118, 136, 145, 150, 151, 217, 225, 243, 256, 266, 269, 284, 289, 306, 309, 314, 316, 318, 322, 326, 330, 386, 388, 432, 437, 449, 458, 486, 500, 508, 521, 543, 563, 566, 627, 647, 649], "ζ = 1/4*": [-61, -56, 18, 26, 43, 45, 53, 61, 68, 70, 85, 86, 95, 96, 99, 108, 113, 117, 133, 138, 149, 149, 219, 225, 243, 251, 268, 269, 286, 290, 306, 307, 314, 316, 318, 322, 324, 329, 386, 387, 433, 436, 450, 456, 488, 499, 507, 519, 544, 552, 586, 623, 647, 649], "ζ = 1/2": [-55, -55, 36, 36, 47, 47, 56, 56, 76, 76, 85, 85, 92, 92, 108, 108, 116, 116, 126, 126, 149, 149, 223, 223, 245, 245, 270, 270, 290, 290, 305, 305, 314, 314, 320, 320, 325, 325, 386, 386, 435, 435, 452, 452, 492, 492, 512, 512, 547, 547, 609, 609, 648, 648]}, "(0, 0, ζ)": {"ζ = 0": [-64, -60, 0, 0, 0, 47, 56, 66, 66, 75, 77, 79, 86, 98, 103, 106, 113, 118, 122, 140, 150, 177, 193, 217, 243, 253, 266, 269, 284, 300, 304, 306, 316, 318, 322, 323, 326, 336, 387, 388, 432, 435, 437, 458, 486, 505, 521, 543, 550, 552, 566, 605, 648, 649], "ζ = 1/4*": [-66, -60, 24, 27, 42, 56, 62, 64, 66, 81, 85, 89, 90, 96, 98, 106, 112, 117, 123, 134, 148, 167, 190, 220, 242, 255, 265, 270, 283, 298, 303, 306, 316, 319, 319, 324, 324, 336, 385, 389, 434, 435, 438, 458, 484, 493, 536, 542, 554, 554, 564, 604, 648, 649], "ζ = 1/2": [-68, -60, 41, 46, 47, 54, 59, 72, 73, 85, 86, 88, 100, 101, 101, 107, 116, 116, 123, 126, 140, 152, 187, 223, 242, 257, 266, 268, 281, 296, 302, 306, 314, 318, 320, 321, 324, 336, 385, 389, 435, 437, 439, 458, 481, 489, 540, 542, 557, 560, 562, 602, 649, 649]}}, "density_of_states": {"bin_width_cm-1": 40, "percent_of_modes": [1, 12, 15, 9, 1, 3, 7, 11, 8, 4, 4, 4, 6, 5, 3, 1, 4], "percent_imaginary": 3.7}, "mean_frequency_cm-1": null, "zero_point_energy_meV_per_atom": null, "vibrational_entropy_J_per_K_mol_atoms": null, "isochoric_heat_capacity_J_per_K_mol_atoms": null}, "structure": {"cell": {"a": 5.029, "b": 7.491, "c": 6.912, "beta": 94.13}, "sites": [["Ba", "2e", 0.0339, 0.25, 0.2986], ["W", "2e", 0.4561, 0.25, 0.7751], ["F", "2e", 0.1499, 0.25, 0.9326], ["F", "2e", 0.5799, 0.25, 0.5104], ["F", "2e", 0.6128, 0.25, 0.0441], ["F", "4f", 0.2013, 0.0799, 0.6434], ["F", "4f", 0.321, 0.5421, 0.2064]], "relaxed_in": "r²SCAN+U (U = 3 eV on W)", "starting_structure": "a guess, made by putting other elements into another crystal's structure, and relaxing or resizing it with learned potentials"}, "ground_state": {"method": "r²SCAN+U", "program": "our DFT code", "energy_above_hull_meV_per_atom": 0, "magnetic_order": "ferromagnetic", "kind_of_order_is_decided_in_this_method": false}, "notes_on_the_results": {"notes": ["There are imaginary modes at 8 of the 8 wavevectors that were calculated. The lowest calculated mode is 85i cm⁻¹ at q = (1/2, 0, 1/2). It has 97% of its kinetic energy on F. F moves furthest. So the crystal would distort at 0 K, unless zero-point motion prevents it. Heat can make such a structure stable, which harmonic phonons can't show.", "The sums over the modes don't count as values, since they need every mode to be real. With every imaginary mode, which is 3.7% of all, taken as a real one of the same size, the sums over the zone give a mean frequency of 272 cm⁻¹, a zero-point energy of 50.7 meV per atom, and at 298 K an entropy of 27.6 and a heat capacity of 20.9 J/(K·mol of atoms). The lowest gap in the spectrum runs from 177 to 187 cm⁻¹.", "The forces are those of its calculated ferromagnetic order at 0 K.", "The remaining notes are on the crystal's structure and ground state.", "Learned potentials relaxed some other structures of this formula and put them higher, and DFT didn't calculate them, so one may still be lower.", "The magnetic order is undecided, since the lowest states are too close to rank with confidence.", "The gap depends on the order: in r²SCAN+U and on the same k-points, another state, with opposed spins and no net moment, has a gap that is 0.07 eV wider."]}, "run_times": {"this_property": ["Our DFT code, r²SCAN+U single point, 137 runs (spin-polarised): from 16 s (18 atoms, 96 k-points) to 92 s (36 atoms, 48 k-points) on 16 vCPUs (AMD EPYC), summing to 2.1 h.", "Our DFT code, PBEsol+U single point, 4 runs (18 atoms, spin-polarised): from 8 s to 13 s (both of those: 45 k-points) on 4 vCPUs (AMD EPYC), summing to 40 s.", "Our DFT code, PBEsol+U single point (18 atoms, 160 k-points, spin-polarised): 16 s on 16 vCPUs (AMD EPYC).", "Our DFT code, PBEsol+U search for the lowest filling of the orbitals, 2 runs (18 atoms, 12 k-points, spin-polarised, light settings): 6 to 66 s each on 4 vCPUs (AMD EPYC).", "Our DFT code, PBEsol+U relaxation (18 atoms, 45 k-points, spin-polarised, 7 steps): 14 s on 16 vCPUs (AMD EPYC).", "Our DFT code, PBEsol+U single point with band energies, 3 runs (18 atoms, 160 k-points, spin-polarised): from 13 s (bands at 9 k-points) to 25 s (bands at 89 k-points) on 16 vCPUs (AMD EPYC), summing to 53 s.", "Our DFT code, PBEsol+U DFPT permittivity and Born charges with their ground state (18 atoms, 60 k-points, spin-polarised): 2.6 min on 16 vCPUs (AMD EPYC).", "phonopy, phonon spectrum and thermal properties from given force constants (18 atoms): 14 s on 4 vCPUs (Intel Xeon).", "phonopy, phonon density of states from given force constants (18 atoms): 4 s on 4 vCPUs (Intel Xeon).", "phonopy, phonon dispersion from given force constants (18 atoms): 2 s on 4 vCPUs (Intel Xeon).", "Together these used 35 vCPU-hours."]}}